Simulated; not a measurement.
{"formula": "CuBSeS", "space_group": "Cc", "property": "point defect", "of": {"defect": "Si on B's site"}, "method": {"name": "r²SCAN supercell at one k-point, searched from several starting structures in PBEsol, corrected for its size, and set against HSE06's band edges", "program": "VASP 6.6.1, with our DFT code for the band edges and the permittivity, and pydefect 0.10.1 for the correction"}, "notes": ["Charges from +1 to −1 were calculated, in a supercell of 64 atoms whose images lie 10.3 Å apart. There, at one mean-value k-point, away from Γ, VASP relaxed twelve defect structures with PBEsol, and then, with r²SCAN, the best at each charge that the defect held. A relaxation stops, often at its first step in the second functional, once it is predicted to gain under 4 meV more in the first or 8 meV in the second, and that gain is counted. One that runs out of steps may have up to 50 meV left. The size correction (after Kumagai and Oba) uses a static permittivity of 9.3 to 9.8 by axis.", "Only the nearest neighbours are listed, so longer bonds may be left out.", "The remaining notes are on the crystal's structure and ground state.", "r²SCAN puts Cu's and Ag's filled d levels too high, so such a compound's gap is typically 0.6 to 1.1 eV too narrow, and can close."], "caution": "Some of these results are doubtful; see the notes after them.", "structure": {"cell": {"a": 7.272, "b": 7.272, "c": 5.846, "beta": 127.08}, "sites": [["Cu", "4a", 0, 0.137, 0], ["B", "4a", 0.0228, 0.385, 0.5011], ["Se", "4a", 0.165, 0.1479, 0.7502], ["S", "4a", 0.1161, 0.4019, 0.2516]], "relaxed_in": "r²SCAN", "starting_structure": "a calculated one from the Open Quantum Materials Database"}, "values": {"host_band_gap_eV": 2.37, "stable_charges": [1, -1], "transition_levels": [{"charges": "+1/-1", "above_valence_band_eV": 1.89, "below_conduction_band_eV": 0.49}], "formation_energy_with_fermi_level_at_valence_band_top_eV": {"+1": 0.61, "0": 2.62, "-1": 4.38}, "formation_energy_with_fermi_level_in_mid_gap_eV": 1.79, "growth_for_these_energies": {"favours_the_defect": "most", "chemical_potentials_from_elements_at_0_K_eV": {"Si": -1.47, "B": -0.38}, "in_equilibrium_with": ["the phases into which the crystal would decompose, in its place", "solid Cu₃BSe₄ from Alexandria", "solid Cu₃SiSe₄ from OQMD"]}, "capture_of_a_carrier": {"charge_before": -1, "captures": "hole", "zero_phonon_line_eV": 1.76, "relaxation_energy_eV": 0.41, "mean_phonon_energy_meV": 25, "huang_rhys_factor": 16.4, "classical_barrier_to_nonradiative_capture_eV": 1.13, "emission_peak_if_radiative_eV": 1.36, "emission_width_at_300_K_eV": 0.35}}, "ground_state": {"method": "r²SCAN", "program": "our DFT code", "energy_above_hull_meV_per_atom": 35, "magnetic_order": "none"}, "notes_on_the_results": {"notes": ["Aligned by the mean electrostatic potential, HSE06's valence-band top lies 0.62 eV below r²SCAN's, and its conduction-band bottom 0.09 eV above r²SCAN's, whose gap is 1.66 eV with the supercell's settings. Unless it is said below, a deep level stays put while those edges move, so its depth changes by that edge's shift.", "The level (+1/−1) takes more than one electron at once (negative U), and there the charge 0 lies 0.13 eV higher.", "At a charge of +1, it has 2 S at 2.14 Å and 2 Se at 2.27 Å, where B had 2 S at 1.95 Å and 2 Se at 2.09 Å. At a charge of −1, it has 2 S at 2.22 Å, 1 Se at 2.35 Å and 2 Cu at 2.40 to 2.49 Å, where B had 2 S at 1.95 Å and 2 Se at 2.09 Å (of which 1 Se is now 3.36 Å away), and lies 1.3 Å off the site.", "These energies put the crystal 35 meV per atom above its competing phases of other formulas, so it is taken as level with them, which narrows the chemical potentials' range or fixes them.", "At a charge of −1 the defect can capture a hole from the valence-band top, which frees 1.76 eV. The atoms then move, by 6.2 amu^½ Å in mass-weighted distance, and give 0.41 eV to phonons, so the emission peaks at 1.36 eV. Of that relaxation, 0.03 eV is the correction for the cell's size, mostly for the ions' polarisation beyond it. The motion and its forces are only those within the cell. By the forces that set off that motion, the phonons' mean energy is 25 meV, and so the Huang–Rhys factor is 16. That makes the band 0.24 eV wide at half its height in the cold, and 0.35 eV at 300 K. The two states' parabolas cross 1.1 eV up, which is the classical barrier to capture without light. Any error in HSE06's gap passes into these energies. This capture is at the level (0/−1), 1.76 eV above the valence-band top and 0.61 eV below the conduction-band bottom. That isn't among the levels above, since the state at a charge of 0 misses being stable by 0.13 eV where it comes nearest. In that state, with one unpaired electron and 44% of the atoms' spin on one Si and one S, it has 2 S at 2.17 to 2.20 Å and 2 Se at 2.32 to 2.39 Å, where B had 2 S at 1.95 Å and 2 Se at 2.09 Å, and lies 0.3 Å off the site. Stiff modes rule the phonons' mean energy, so the Huang–Rhys factor is a lower bound. In our tests in GaN, this method's emission peaks were 0.15 to 0.9 eV too low.", "These further numbers aren't settled. At a charge of 0 the search for a trapped electron found one that is bound by 0.45 eV, but only 23% of it lies on its leading atom. The distortion that traps the electron costs 0.62 eV, so that its light would peak at 1.30 eV."], "on_the_method": {"known_error": "Twenty donors' levels were 0.15 eV from measured ones on average, but the seven deeper than 0.1 eV were 0.4 off and the worst 1.4; formation energies were 0.5 eV off for Schottky and Frenkel pairs, nearly all in halides, and a like calculation of neutral oxygen vacancies was 0.8 eV off."}}, "run_times": {"this_property": ["Our DFT code, r²SCAN single point (8 atoms, 75 k-points): 12 s on 4 vCPUs (AMD EPYC).", "Our DFT code, HSE06 single point with band energies (8 atoms, 75 k-points, bands at 2 k-points): 49 s on 16 vCPUs (AMD EPYC).", "Our DFT code, r²SCAN single point with band energies (8 atoms, 150 k-points, bands at 4 k-points): 15 s on 4 vCPUs (AMD EPYC).", "Our DFT code, r²SCAN DFPT Γ-point phonons, permittivity and Born charges with their ground state (8 atoms, 120 k-points, further k-points of its own for the field's response): 44 s on 16 vCPUs (AMD EPYC).", "pydefect, finite-size charge corrections, 19 runs: 2 to 3 s each on 4 vCPUs, summing to 45 s.", "Its runs, timed or not, include those on the perfect crystal, and any on an element, but not those behind its hull of competing phases."]}}